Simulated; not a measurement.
{"formula": "Ag2CdSnSeS3", "space_group": "Cm", "property": "lattice thermal conductivity", "of": {"temperature_K": 300}, "method": {"name": "the phonons' Boltzmann equation with three-phonon, four-phonon and isotope scattering, and wave-like tunnelling between branches, on forces from r²SCAN+rVV10", "program": "The DFT code, phono3py 4.13 and FourPhonon 1.3, with our own scripts for the force constants", "known_error": "In our tests near 300 K, some in PBEsol, crystals that were too anharmonic for this method or had imaginary modes came out at 0.3 to 4 times the measured value."}, "notes": ["Se and S are ordered here on sites with like surroundings, over which a real sample may mix them at random. The conductivity is the ordered model's. Scattering by disorder is left out, so the disordered alloy's may be several times lower, above all where it mixes unlike masses.", "Wavevectors q are in the reciprocal axes of the conventional cell.", "The values leave out spin–orbit coupling.", "The remaining notes are on the crystal's structure and ground state.", "r²SCAN+rVV10 puts Cu's and Ag's filled d levels too high, so such a compound's gap is typically 0.6 to 1.1 eV too narrow, and can close."], "caution": "Some of these results are doubtful; see the notes after them.", "values": {"conductivity_W_per_m_K": null}, "structure": {"cell": {"a": 8.214, "b": 8.092, "c": 7.252, "beta": 124.16}, "sites": [["Ag", "4b", 0, 0.2295, 0], ["Cd", "2a", 0.4849, 0, 0.481], ["Sn", "2a", 0.9853, 0, 0.4856], ["Se", "2a", 0.3576, 0, 0.7452], ["S", "2a", 0.8603, 0, 0.7182], ["S", "4b", 0.3681, 0.261, 0.2417]], "relaxed_in": "r²SCAN+rVV10", "starting_structure": "a calculated one from the Open Quantum Materials Database"}, "ground_state": {"method": "r²SCAN+rVV10", "program": "dft", "energy_above_hull_meV_per_atom": 23, "magnetic_order": "none"}, "notes_on_the_results": {"notes": ["The conductivity isn't settled, since at 300 K the calculated widths of its phonons are on average 8.9% of their frequencies, and we trust this perturbation theory only up to 8%. Without four-phonon scattering, whose calculated rates are unsure once they are so high, the mean width would be 4.8%. The fitted force constants give no imaginary phonon.", "The solution itself came to 0.47 W/(m K), as a mean over directions. That and the figures below may be far off, and count as no values. In our tests, crystals that were too anharmonic mostly came out at 0.4 to 0.9 times their measured conductivities, but CuI at 4 times. The force constants were fitted to the forces in 178 randomly displaced supercells, with Born charges found by perturbation theory with r²SCAN.", "By direction, the solution came to 0.49 W/(m K) along a, 0.54 along b and 0.42 along c, and its principal values are 0.36, 0.50 and 0.54. The lowest lies 9° from the normal to a and b.", "The heat capacity is 1.56 MJ/(m³ K). In displacements as large as classical thermal motion's, the cubic forces are 24% of the harmonic ones. The strongest bonds set that figure, which says little of a loosely held atom. Over all the modes, most of which carry little heat, the phonons' widths are on average 8.9% of their frequencies, and would be 4.8% without four-phonon scattering. Four-phonon collisions make 36% of the scattering of those that carry the heat.", "Half of the heat is carried by phonons below 42 cm⁻¹, and nine tenths below 111, in a spectrum that reaches 352 and whose widest gap runs from 274 to 320. Half is carried by free paths of over 2.9 nm, in modes that hold 2.1% of the heat capacity. Half is carried by phonons that are faster than 1.3 km/s, and half by those that live longer than 1.9 ps. These medians follow whichever modes still carry the heat, so more scattering can raise them.", "By frequency, in steps of 25 cm⁻¹ from zero, the shares of the heat are 38, 18, 19, 14, 5, 0, 0, 0 and 1%, with 5% above 225. By branch, counted from the lowest at each wavevector, the first 6 carry 16, 21, 8, 3, 5 and 5%, and the other 18 together 42%.", "These are the 8 modes with the largest shares of the heat on this mesh of 1,458 wavevectors, each with its number of equivalent wavevectors, its frequency, speed and lifetime, and their joint share: branch 1 at q = (0, 1/9, 0), ×2, 5 cm⁻¹, 1.1 km/s, 140 ps, 2.5%; branch 1 at q = (1/9, 1/9, −1/9), ×4, 10 cm⁻¹, 1.5 km/s, 31 ps, 2.0%; branch 1 at q = (1/9, 0, 0), ×2, 6 cm⁻¹, 1.4 km/s, 56 ps, 1.9%; branch 2 at q = (0, 1/9, 0), ×2, 10 cm⁻¹, 2.2 km/s, 26 ps, 1.8%; branch 1 at q = (1/9, 1/9, 0), ×4, 10 cm⁻¹, 1.5 km/s, 26 ps, 1.7%; branch 1 at q = (1/9, 0, −1/9), ×2, 7 cm⁻¹, 1.5 km/s, 38 ps, 1.5%; branch 2 at q = (0, 1/9, 1/9), ×4, 11 cm⁻¹, 1.6 km/s, 20 ps, 1.4%; branch 2 at q = (1/9, 0, −1/9), ×2, 8 cm⁻¹, 1.4 km/s, 38 ps, 1.2%. The modes nearest Γ also stand for the longer waves that the mesh misses, so their shares, and those of the lowest frequencies, depend on the mesh. The four-phonon rates are sampled at random, so the lifetime and share of a mode that is scattered mostly that way can be far off.", "It would be 55% higher without four-phonon scattering, the same with one isotope of each element, and the same by relaxation times, which treat every collision as resisting the flow. Tunnelling between modes gives 32% of it, or 0.15 W/(m K), which is left out of the shares of the heat above. Our own correction for the longest sound waves, which phono3py's mesh samples poorly, gives 7% of the conductivity. In grains of 100 nm, whose walls scatter every phonon, it is 0.43 W/(m K), or 91% as much. Of the heat in those grains, tunnelling aside, half is carried below 48 cm⁻¹ and nine tenths below 115, and the lowest three branches carry 39%. With the bulk crystal's tunnelling, the conductivity within such a grain is 0.46 W/(m K) along a, 0.50 along b and 0.38 along c. Tunnelling isn't calculated again for the mean values without four-phonon scattering, with one isotope of each element and in grains, but is held at 0.15 W/(m K).", "By the fitted force constants, the lowest optical mode at Γ is 27 cm⁻¹, moving the atoms mostly along b, with 45% of its kinetic energy on Ag, 29% on Cd and 11% on Sn; and the lowest mode of the waves that double the cell, at q = (0, 0, 1/2), is 18 cm⁻¹, with 81% of its kinetic energy on Ag and 10% on Se. Under 40 cm⁻¹ the fit can be off by tens of cm⁻¹, and can hide a weak instability.", "At 300 K its phonons are strongly damped. Heat then also shifts their frequencies, which is left out, and can change the value by a third or more.", "A separate calculation of its harmonic spectrum, by frozen waves, found no imaginary mode at its own wavevectors."]}, "run_times": {"this_property": ["Drawing of randomly displaced supercells: 1 s on 4 vCPUs (Intel Xeon).", "r²SCAN+rVV10 single point, 182 runs: from 15 s (24 atoms, 32 k-points) to 73 s (40 atoms, 60 k-points) on 16 vCPUs (AMD EPYC), summing to 97 min.", "r²SCAN DFPT permittivity and Born charges with their ground state (8 atoms, 180 k-points, further k-points of its own for the field's response): 99 s on 16 vCPUs (AMD EPYC).", "phono3py and FourPhonon, phonon Boltzmann transport with three-phonon scattering and randomly sampled four-phonon processes, after a fit of force constants to given forces (8 atoms, 1,458 three-phonon q-points): 6.2 min on 16 vCPUs (AMD EPYC).", "Together these used 28 vCPU-hours."]}}